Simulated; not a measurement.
{"formula": "Lu2Ge2O7", "space_group": "P4_12_12", "property": "second-order optical susceptibility", "method": {"name": "the symmetry of the structure as r²SCAN relaxed it, within 0.03 Å", "program": "dft", "known_error": "It is exact for that structure, but the relaxation can lose a weak distortion, and can't find one that the starting structure's symmetry forbids."}, "notes": ["It is zero at low frequency, since the point group allows only d₁₄ = −d₂₅, which Kleinman's symmetry forbids there. At higher frequencies d₁₄ needn't be zero.", "The remaining notes are on the crystal's structure and ground state.", "A real form can lie above another if it is made at high pressure or temperature. DFT can also misrank two forms, as r²SCAN puts rutile above anatase, and hcp Co above bcc.", "The gap in r²SCAN is typically 20 to 30% too narrow, by our tests."], "structure": {"cell": {"a": 6.726, "c": 12.235}, "sites": [["Lu", "8b", 0.1271, 0.3559, 0.1143], ["Ge", "8b", 0.101, 0.1496, 0.6322], ["O", "4a", 0.8045, 0.8045, 0], ["O", "8b", 0.0362, 0.0783, 0.871], ["O", "8b", 0.0646, 0.6624, 0.1793], ["O", "8b", 0.1429, 0.3216, 0.2938]], "relaxed_in": "r²SCAN", "starting_structure": "a calculated one from the Materials Project"}, "values": {"powder_d_pm_per_V": 0.0, "largest_d_with_pump_and_harmonic_polarised_alike_pm_per_V": 0.0}, "ground_state": {"method": "r²SCAN", "program": "dft", "energy_above_hull_meV_per_atom": 18, "magnetic_order": "none"}, "notes_on_the_results": {"notes": ["The remaining notes are on the crystal's structure and ground state.", "The crystal lies 18 meV per atom above another structure of this formula, one built by analogy with a form of Ho₂Ge₂O₇, in space group Fd-3m."]}}